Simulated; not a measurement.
{"formula": "C19H11Cl2MnN3", "space_group": "P-1", "property": "refractive index and optical absorption", "method": {"name": "r²SCAN+rVV10 by independent particles, moved to HSE06's gap, without excitons, local fields, phonons or spin–orbit coupling", "program": "dft", "known_error": "We have no test on magnets, and in our tests on 54 other crystals with direct gaps over 1.2 eV, it missed the refractive index measured below the gap by 3% on average."}, "notes": ["The onsets share the error of HSE06's gap. We have no test on such magnets, and in our tests on 44 magnetic insulators of 3d metals HSE06 missed the measured gap by 0.7 eV on average.", "Coordinates of k are in the reciprocal axes of the conventional cell.", "The remaining notes are on the crystal's structure and ground state.", "Without a U, the gap in r²SCAN+rVV10 of a compound with moments on an open d shell can be several times too narrow.", "r²SCAN+rVV10 can choose the wrong magnetic order, or give one to a crystal that really has none."], "caution": "Some of these results are doubtful; see the notes after them.", "structure": {"cell": {"a": 7.182, "b": 9.358, "c": 12.622, "alpha": 96.75, "beta": 97.06, "gamma": 108.69}, "sites": [["Mn", "2i", 0.0029, 0.21, 0.2604], ["C", "2i", 0.0244, 0.3438, 0.8055], ["C", "2i", 0.0509, 0.5009, 0.8066], ["C", "2i", 0.0945, 0.7599, 0.2855], ["C", "2i", 0.1361, 0.5466, 0.3635], ["C", "2i", 0.1183, 0.3013, 0.8974], ["C", "2i", 0.1761, 0.7069, 0.3726], ["C", "2i", 0.1654, 0.6138, 0.898], ["C", "2i", 0.2071, 0.4827, 0.451], ["C", "2i", 0.2213, 0.2681, 0.5172], ["C", "2i", 0.2297, 0.4088, 0.9839], ["C", "2i", 0.2562, 0.5678, 0.9869], ["C", "2i", 0.2732, 0.8647, 0.9799], ["C", "2i", 0.2908, 0.8025, 0.4712], ["C", "2i", 0.3162, 0.5809, 0.5475], ["C", "2i", 0.3299, 0.3558, 0.6166], ["C", "2i", 0.357, 0.7422, 0.5551], ["C", "2i", 0.3642, 0.6834, 0.075], ["C", "2i", 0.3711, 0.8315, 0.0719], ["C", "2i", 0.379, 0.5125, 0.6321], ["N", "2i", 0.0289, 0.4479, 0.2755], ["N", "2i", 0.1617, 0.3291, 0.4356], ["N", "2i", 0.1752, 0.7596, 0.8941], ["H", "2i", 0.1205, 0.8813, 0.2883], ["H", "2i", 0.0976, 0.1812, 0.8967], ["H", "2i", 0.1805, 0.1444, 0.5046], ["H", "2i", 0.2736, 0.9801, 0.9766], ["H", "2i", 0.297, 0.3737, 0.0535], ["H", "2i", 0.3196, 0.9246, 0.4796], ["H", "2i", 0.3715, 0.2967, 0.6792], ["H", "2i", 0.4407, 0.8156, 0.6303], ["H", "2i", 0.4387, 0.6548, 0.1454], ["H", "2i", 0.4491, 0.922, 0.1398], ["H", "2i", 0.4654, 0.5848, 0.7073], ["Cl", "2i", 0.2221, 0.0143, 0.7061], ["Cl", "2i", 0.2613, 0.1563, 0.1865]], "relaxed_in": "r²SCAN+rVV10", "starting_structure": "a measured one from the Crystallography Open Database"}, "values": {"refractive_index_at_long_wavelengths": 1.93, "electronic_permittivity": 3.73, "refractive_index_at_589_nm": 2.03, "refractive_index_at_589_nm_by_polarisation": {"at 26° from a": 1.59, "at 10° from b": 2.13, "at 32° from c": 2.29}, "birefringence_at_long_wavelengths": 0.584, "birefringence_at_589_nm": 0.701, "abbe_number": null, "onset_of_direct_absorption_at_1_per_μm_eV": 3.14, "onset_above_band_gap_eV": 0.64, "onset_of_direct_absorption_at_10_per_μm_eV": 3.64, "direct_absorption_at_589_nm_per_μm": 0, "efficiency_of_an_ideal_solar_cell_0.5_μm_thick_by_direct_absorption_percent": 4.9}, "ground_state": {"method": "r²SCAN+rVV10", "program": "dft", "energy_above_hull_meV_per_atom": 183, "magnetic_order": "ferromagnetic", "kind_of_order_is_decided_in_this_method": false}, "notes_on_the_results": {"notes": ["Every transition is moved up by 1.38 eV, which makes the least direct gap 2.59 eV, as in HSE06. The band gap in HSE06 is 2.50 eV, and without a phonon or the flip of a spin nothing is absorbed between the two.", "The transition across r²SCAN+rVV10's least direct gap, at the zone-boundary point k = (0.5, −0.5, 0), is forbidden or nearly so: its Kane energy 2|p|²/m is under 0.01 eV. The first transition at that point whose mean Kane energy is 1 eV or more lies 1.60 eV higher.", "Direct absorption that is under 1 per μm, but can still matter in a thick piece, begins at the least direct gap of 2.59 eV.", "Some polarisation reaches 1 per μm at 2.61 eV, and at 3.65 eV all of them do, a spread of 1.05 eV. The first polarisation lies at 17° from b and the last at 25° from a, 76° apart. In between, the strongest absorption falls back to 0.17 per μm, at 3.06 eV.", "Up to 10 eV, the mean ε₂, smoothed by 0.1 eV, has peaks of 5.0 at 4.3 eV, 2.7 at 6.1 eV, 2.0 at 7.2 eV and 1.5 at 8.4 eV.", "The mean index rises by 0.0965 from 656 to 486 nm, for an Abbe number of 10.6, which doesn't count, since the crystal absorbs at or near those wavelengths.", "Sunlight (AM1.5G) offers 6.2 mA/cm² above the band gap of 2.50 eV, of which a film 500 nm thick on a mirror, with no reflection at its front, absorbs 2.5 by direct transitions. With only the radiative loss of a perfect absorber with that gap, a film's efficiency would be 4.9%. That is as uncertain as the absorption near the edge.", "The shift exceeds the gap that it corrects, so the strength of the absorption near the edge is uncertain. Where that absorption is strong, the index is uncertain too, even at long wavelengths. In a magnet one shift for all transitions is crude, and those within an ion's own shell, which colour many such crystals, are missing.", "The remaining notes are on the crystal's structure and ground state.", "Its volume ends 6% smaller than in the measured structure from which it began. The calculation leaves out thermal and zero-point expansion.", "The magnetic order is undecided, since the lowest states are too close to rank with confidence. The spins lie 7.2 Å or more apart and hardly couple, so they would be paramagnetic at all but the lowest temperatures.", "The gap depends on the order: in r²SCAN+rVV10 and on the same k-points, another state, with opposed spins and no net moment, has a gap that is 0.08 eV wider."]}, "run_times": {"this_property": ["HSE06 single point with band energies (72 atoms, 12 k-points, bands at 6 k-points, spin-polarised): 66 s on 32 vCPUs (Intel Xeon).", "r²SCAN+rVV10 single point with independent-particle optics (72 atoms, 64 k-points, 329 bands, k·p interpolation between the k-points, spin-polarised): 3.8 min on 16 vCPUs (AMD EPYC).", "r²SCAN+rVV10 single point with independent-particle optics (72 atoms, 64 k-points, 1 k-point for the optics, 97 empty bands, spin-polarised): 2.8 min on 16 vCPUs (AMD EPYC).", "Together these used 2.3 vCPU-hours."]}}